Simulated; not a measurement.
{"formula": "Si2HI", "space_group": "P2_1", "property": "band gap", "method": {"name": "HSE06, without phonons or spin–orbit coupling, but for the values that name the coupling", "program": "dft", "known_error": "In our tests on 150 semiconductors to which it gave 1 to 4 eV, HSE06 missed the measured gap by 0.3 eV on average, and was up to about 1 eV too narrow in ionic ones."}, "notes": ["The change that spin–orbit coupling makes to the gap is from HSE06 made self-consistent with it.", "In our tests on 16 gaps under 4 eV, HSE06 with the coupling was 0.2 eV narrower than measured on average, and it can be 1 eV narrower in an ionic crystal.", "Coordinates of k are in the reciprocal axes of the conventional cell."], "values": {"band_gap_eV": 1.84, "gap_type": "direct", "valence_top_at": "zone-boundary point k = (0, 0, 0.5)", "conduction_bottom_at": "zone-boundary point k = (0, 0, 0.5)", "least_direct_gap_eV": 1.84, "band_gap_with_spin_orbit_eV": 1.79, "least_direct_gap_with_spin_orbit_eV": 1.79}, "structure": {"cell": {"a": 6.609, "b": 3.944, "c": 8.053, "beta": 105.67}, "sites": [["Si", "2a", 0.0946, 0, 0.0506], ["Si", "2a", 0.4013, 0.0002, 0.9581], ["H", "2a", 0.1537, 0.9997, 0.2429], ["I", "2a", 0.2964, 0.028, 0.6399]], "relaxed_in": "r²SCAN+rVV10", "starting_structure": "a calculated one from the Alexandria database"}, "ground_state": {"method": "r²SCAN+rVV10", "program": "dft", "energy_above_hull_meV_per_atom": 54, "band_gap_eV": 1.34, "band_gap_with_spin_orbit_eV": 1.3, "magnetic_order": "none"}, "run_times": {"this_property": ["HSE06 single point with band energies (8 atoms, 72 k-points, bands at 3 k-points): 18 s on 16 vCPUs (Intel Xeon).", "HSE06 single point (8 atoms, 30 k-points): 6 s on 16 vCPUs (Intel Xeon).", "HSE06+SOC single point (8 atoms, 30 k-points): 56 s on 16 vCPUs (Intel Xeon).", "Together these used 21 vCPU-minutes."]}}